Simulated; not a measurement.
{"property": "core-level binding energies and their shifts (XPS)", "surface": "bare GaN(10-10)", "species": "BF3 (boron trifluoride), adsorbed whole. Its B is bonded to 1 N of the surface; 1 of its F is bonded to 1 Ga of the surface.", "structure_from": "r²SCAN+rVV10 in our DFT code relaxed it, after a search with a learned potential. It's the lowest structure found in which the adsorbate stays whole, and its reactions, which may lead lower, weren't searched for. In that functional it lies at -2.14 eV from the clean slab and the free adsorbate.", "series": ["Core levels after adsorption of the compounds MF3 on bare GaN(10-10), changing the central atom M", "Core levels after adsorption of BF3 on the bare nonpolar faces of hexagonal semiconductors, changing the compound"], "slab": "The slab was cut from the bulk crystal, with 4 bilayers and a bare, relaxed back. The lowest 2 are held. Here its cell has 48 Ga, 48 N, B and 3 F in all, on 0.99 nm², which makes 1.01 of the added species per nm².", "definition": "A binding energy is the energy that takes one electron out of that atom's core shell, with the other electrons relaxed and the nuclei held, as in the main line of an X-ray photoelectron spectrum (XPS). It counts from the clean face's vacuum level, with the substrate's own lines held where they are on the clean face, as spectra are aligned in practice. A measured spectrum counts from the sample's Fermi level, and so lies several eV lower, so it's the distances between the lines here, the substrate's included, that compare with one. A shift is this line less the other, so that a positive one is a higher binding energy. Its initial-state part is the change in the depth of the shell's Kohn–Sham level without a hole, and its final-state part is the rest, which is negative where the hole is better screened. Satellites, multiplets and vibrations are left out.", "method": "Plane-wave PAW DFT in VASP 6.6.1, in r²SCAN, HSE06 and PBEsol, all on that one structure, with a cutoff of 450 eV, real-space projectors, Gaussian smearing of 0.05 eV, the Γ point, and the Coulomb kernel cut off across the vacuum. The PAW files are Ga_d, N_GW, B and F. Each energy is the difference of two self-consistent total energies, with and without the hole (ΔSCF). The hole is spherical and has no spin, and the rest of the core is frozen. The runs have no spin. The electron leaves the slab. Our own classical correction turns the thin slab, with a hole in every cell, into a thick solid with one hole. It treats the hole as a charge in a layered dielectric (after Komsa and Pasquarello, Phys. Rev. Lett. 110, 095505, 2013), whose permittivity is the slab's own answer to a field in r²SCAN. With a hole the bands' fillings are held, with few or no empty bands, so VASP's warnings of too few bands and of their order are expected. The energy is minimised until a step gains under 3 meV, or for at most 16 steps (twice, if those still gain over 30), in PBEsol from the ground state's orbitals, and then in each other functional from the last one's. That aims at the state which grows out of the ground state, though where the hole pulls an empty level down, electrons can drift into it. Charges are Bader's, from critic2, and count the hole's own. They're only a rough guide to a shift, since a hole makes its atom's basin swell, and the border between two atoms of one element moves easily. So a species' gain of Bader electrons overstates what the hole draws from the slab, most of all where its atom is bonded to the surface. A bond here is a distance within about 0.4 Å of the sum of two covalent radii.", "scale": "The calculation gives only differences, so each functional is made to match one measured line of each element, which no shift depends on: B 1s at 199.98 eV in BCl3 gas (as given by Beach, 1985); F 1s at 694.31 eV in HF gas (as given by Beach, 1985); Ga 2p3/2 at 1116.4 eV from the Fermi level in gallium (as given by the X-Ray Data Booklet), with HSE06 made to match r²SCAN on GaMe3 gas instead; N 1s at 405.52 eV in NH3 gas (as given by Jana and Herbert, 2023). ", "known_errors": "Our lab check was on OH, water and small molecules on oxides, half of them on TiO₂. r²SCAN missed 14 measured shifts between two lines of one element in one sample by 0.30 eV on average, or 11% of their mean size (HSE06 by 0.31 eV and PBEsol by 0.29 eV), and by 1.1 at most, and had the right sign in 14 of the 14 of 0.2 eV or more. It missed 4 distances between lines of unlike elements by 0.34 eV on average, or 0.16% (HSE06 by 0.26 eV and PBEsol by 0.53 eV), and by 0.5 at most. That met our own marks. It had no case like this one, with such a species on this sort of substrate, so these values' errors may be larger. The scale of Ga is set in a metallic crystal, and carries over to other materials less well. On such scales r²SCAN's binding energies of gases were off from measurements by -0.1 to +0.1 eV for Sn, -1.2 to -0.3 eV for Ti, -1.1 to -0.3 eV for Cr, +0.3 to +0.4 eV for Fe and +0.2 to +0.9 eV for Co (at most 0.3%), and no other element was tested. A distance between such a line and another element's has that error too, and shifts between like compounds should be surer. On the molecules by which we chose the PAW files, r²SCAN's shifts differed on average from those of all-electron PySCF, whose whole core relaxes, by 0.10 eV for B (3%; 5 molecules; 0.12 eV in the final-state part alone), 0.03 eV for F (3%; 8 molecules; 0.01 eV in the final-state part alone), 0.04 eV for Ga (2%; 4 molecules; 0.29 eV in the final-state part alone) and 0.04 eV for N (1%; 8 molecules; 0.02 eV in the final-state part alone). In tests on a few insulators and semiconductors, a line moved by 0.03 eV on average and 0.16 at most with the holes twice as far apart, at the same coverage (21 holes, in PBEsol); by 0.03 eV on average and 0.10 at most with a thicker slab (9 holes, in PBEsol); by 0.01 eV on average and 0.08 at most with a finer k-mesh (15 holes, in PBEsol); by 0.03 eV on average and 0.13 at most with a cutoff of 600 eV and exact projectors (9 holes, in r²SCAN). Between our thin slabs of one compound, the distance of the substrate's own lines from each other varies by up to about 0.4 eV (0.7 in SrTiO₃). No shift of a surface species from a free molecule was checked against measurements, and such a one also has the error of the face's vacuum level. The lines are for this coverage, and include the field of the species in the other cells. In three PBEsol tests outside metals, a quarter of the coverage moved a line by 0.14 to 0.37 eV, or 14 to 27% of the species' change to the vacuum level. A line also depends on its structure: bonds 0.02 Å shorter moved one molecule's Hf 4f by 0.22 eV.", "doubts_on_the_structure": ["It counts as whole, but has 1 B–F bond stretched by over 18%, and so has gone part of the way to a reaction."], "substrate": {"about": "Its own lines are of a hole on one atom near the clean slab's middle, which is only 5 Å under its outermost atoms, moved by their initial-state shifts to the mean of that element's atoms there.", "binding_energy_eV": {"Ga 2p3/2": {"r²SCAN": 1121.56, "HSE06": 1121.52, "PBEsol": 1121.49}, "N 1s": {"r²SCAN": 401.79, "HSE06": 401.79, "PBEsol": 402.08}}, "electronic_permittivity_in_the_slab's_middle_in_r²SCAN": 6.0, "change_of_the_vacuum_level_from_the_clean_face's_in_r²SCAN_eV": 0.88}, "lines": [{"line": "B 1s", "atom": "B1", "which_is": "B in BF3, bonded to 3 F, and to N of the surface", "atoms_like_it_with_itself": 1, "bond_lengths_ang": {"F": [1.36, 1.36, 1.56], "surface N": [1.55]}, "height_over_the_clean_face's_outermost_heavy_atom_ang": 1.5, "binding_energy_eV": {"r²SCAN": 198.29, "HSE06": 198.16, "PBEsol": 198.25}, "shifts": [{"from": "free BF3's B bonded to 3 F", "eV": {"r²SCAN": -4.62, "HSE06": -4.69, "PBEsol": -4.5}, "initial-state_part_in_r²SCAN_eV": -1.67, "final-state_part_in_r²SCAN_eV": -2.95}], "in_r²SCAN": {"bader_charge_without_and_with_the_hole_e": [2.42, 2.03], "species'_gain_of_bader_electrons_with_the_hole": 0.72, "correction_for_the_hole's_images_already_included_eV": 3.36}}, {"line": "F 1s", "atom": "F2", "which_is": "F in BF3, bonded to B, and to Ga of the surface", "atoms_like_it_with_itself": 1, "bond_lengths_ang": {"B": [1.56], "surface Ga": [1.97]}, "height_over_the_clean_face's_outermost_heavy_atom_ang": 1.5, "binding_energy_eV": {"r²SCAN": 690.79, "HSE06": 690.69, "PBEsol": 690.77}, "shifts": [{"from": "free BF3's F bonded to B", "eV": {"r²SCAN": -4.02, "HSE06": -4.12, "PBEsol": -4.02}, "initial-state_part_in_r²SCAN_eV": -1.08, "final-state_part_in_r²SCAN_eV": -2.94}], "in_r²SCAN": {"bader_charge_without_and_with_the_hole_e": [-0.81, -0.04], "species'_gain_of_bader_electrons_with_the_hole": 0.2, "correction_for_the_hole's_images_already_included_eV": 3.3}}, {"line": "F 1s", "atom": "F3", "which_is": "F in BF3, bonded to B", "atoms_like_it_with_itself": 2, "bond_lengths_ang": {"B": [1.36]}, "height_over_the_clean_face's_outermost_heavy_atom_ang": 2.2, "binding_energy_eV": {"r²SCAN": 690.48, "HSE06": 690.41, "PBEsol": 690.49}, "shifts": [{"from": "free BF3's F bonded to B", "eV": {"r²SCAN": -4.33, "HSE06": -4.4, "PBEsol": -4.29}, "initial-state_part_in_r²SCAN_eV": -2.3, "final-state_part_in_r²SCAN_eV": -2.03}], "in_r²SCAN": {"bader_charge_without_and_with_the_hole_e": [-0.85, -0.01], "species'_gain_of_bader_electrons_with_the_hole": 0.15, "correction_for_the_hole's_images_already_included_eV": 3.52}}, {"line": "Ga 2p3/2", "atom": "Ga4", "which_is": "surface Ga bonded to 3 N, and to F of the species", "atoms_like_it_with_itself": 1, "bond_lengths_ang": {"N": [1.84, 1.94, 1.94], "species F": [1.97]}, "height_over_the_clean_face's_outermost_heavy_atom_ang": -0.1, "binding_energy_eV": {"r²SCAN": 1122.03, "HSE06": 1122.04, "PBEsol": 1121.93}, "shifts": [{"from": "the substrate's own line", "eV": {"r²SCAN": 0.47, "HSE06": 0.52, "PBEsol": 0.44}, "initial-state_part_in_r²SCAN_eV": 0.12, "final-state_part_in_r²SCAN_eV": 0.35}], "in_r²SCAN": {"bader_charge_without_and_with_the_hole_e": [1.68, 2.0], "correction_for_the_hole's_images_already_included_eV": 3.01}}, {"line": "N 1s", "atom": "N5", "which_is": "surface N bonded to 3 Ga, and to B of the species", "atoms_like_it_with_itself": 1, "bond_lengths_ang": {"Ga": [1.88, 1.97, 1.97], "species B": [1.55]}, "height_over_the_clean_face's_outermost_heavy_atom_ang": 0.0, "binding_energy_eV": {"r²SCAN": 402.34, "HSE06": 402.39, "PBEsol": 402.58}, "shifts": [{"from": "the substrate's own line", "eV": {"r²SCAN": 0.55, "HSE06": 0.6, "PBEsol": 0.5}, "initial-state_part_in_r²SCAN_eV": 0.12, "final-state_part_in_r²SCAN_eV": 0.43}], "in_r²SCAN": {"bader_charge_without_and_with_the_hole_e": [-1.74, -1.43], "correction_for_the_hole's_images_already_included_eV": 3.04}}], "agreement_of_the_functionals": {"shifts_whose_sign_they_agree_on": 5, "shifts_whose_sign_they_disagree_on": 0, "their_mean_span": "0.12 eV, or 4% of the shifts' mean size"}, "clean_face's_top_atoms'_binding_energies_in_r²SCAN_eV": ["N bonded to 3 Ga, 0.0 Å deep: 400.98", "Ga bonded to 3 N, 0.3 Å deep: 1122.21", "Ga bonded to 4 N, 0.8 Å deep: 1121.22", "N bonded to 4 Ga, 0.9 Å deep: 402.21"], "structure": {"about": "In Å, with z along the outward normal. The atoms with lines are numbered, and the rest of the species and the slab's nearest atoms follow.", "cell_ang": [[10.845, 0.0, 0.0], [-4.937, 9.095, 0.0], [0.0, 0.0, 22.0]], "atoms": ["B1 0.00 0.00 0.00", "F2 -0.75 1.37 -0.05", "F3 -0.84 -0.84 0.67", "Ga4 -1.33 2.44 -1.60", "N5 0.23 -0.42 -1.47", "F 1.16 0.25 0.67", "N -2.20 4.06 -1.50", "Ga 1.12 -2.05 -1.76", "N -2.38 1.05 -2.43", "N 0.42 2.56 -2.43", "Ga -1.51 -0.67 -2.38", "Ga 1.38 0.90 -2.38", "Ga -3.88 3.87 -2.31", "Ga -1.13 5.36 -2.31", "N 3.05 1.06 -1.56", "N -2.55 -1.98 -1.56", "Ga -2.69 1.65 -4.29", "Ga 0.08 3.16 -4.29", "Ga 1.42 4.03 -1.78", "Ga -4.15 1.00 -1.78", "N -1.13 -1.21 -4.25", "N 1.63 0.29 -4.25", "N 0.10 -3.50 -2.39", "N 2.87 -1.99 -2.39"]}, "run_times": ["the ground state of a slab in VASP, in PBEsol and then r²SCAN and then HSE06, with its answer to a field (100 atoms): 1,293 s on 16 vCPUs (Intel Xeon).", "a core hole of a slab in VASP, in PBEsol and then r²SCAN and then HSE06, 5 runs (100 atoms): 902 to 2,376 s each on 16 vCPUs (AMD EPYC, Intel Xeon)."]}